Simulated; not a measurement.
{"formula": "Gd3Ga5O12", "space_group": "Ia-3d", "property": "relaxed structure and ground state", "method": {"name": "AM05", "program": "VASP 6.6.1", "in_general": "The crystal is relaxed with density functional theory in VASP, a plane-wave PAW code, using AM05, a GGA functional, with spin. DFT starts from a learned potential's guess (PET-MAD or PET-OMat) where that lies near the starting structure, and from the starting structure too where the guess goes far. A few collinear magnetic orders are tried wherever a moment survives, and the relaxation keeps the starting symmetry unless such an order lowers it. All this is at 0 K, for perfectly ordered crystals, without zero-point energy, spin–orbit coupling, a Hubbard U or long-range dispersion forces. VASP gives the energies, forces and stresses, and our own optimiser moves the atoms and the cell, with the stress corrected for the finite cutoff."}, "structure": {"cell": {"a": 12.372}, "sites": [["Gd", "24c", 0.125, 0, 0.25], ["Ga", "16a", 0, 0, 0], ["Ga", "24d", 0.375, 0, 0.25], ["O", "96h", 0.0279, 0.0547, 0.6496]], "relaxed_in": "AM05", "starting_structure": "a measured one from the Crystallography Open Database", "before_relaxation": {"space_group": "Ia-3d", "cell": {"a": 12.383}, "sites": [["Gd", "24c", 0.125, 0, 0.25], ["Ga", "16a", 0, 0, 0], ["Ga", "24d", 0.375, 0, 0.25], ["O", "96h", 0.0289, 0.0542, 0.6494]]}}, "values": {"volume_Å3_per_atom": 11.83, "density_g_per_cm3": 7.1, "band_gap_eV": 3.33, "least_direct_gap_eV": 3.33, "magnetic_order": "antiferromagnetic", "net_spin_moment_μB_per_formula_unit": 0.0, "largest_atomic_spin_moment_μB": 6.82}, "measured": ["Measured at an unlisted temperature: a = 12.383 Å (Sawada, Journal of Solid State Chemistry, 1997; COD 9013458). The relaxed volume is 0.3% smaller. In the measured cell, the relaxed fractional coordinates put every atom within 0.02 Å of its measured place."], "notes_on_the_results": {"notes": ["Relaxed Gd₃Ga₅O₁₂: space group Ia-3d, 80 atoms in the primitive cell, 11.83 Å³ per atom, 7.10 g/cm³", "Neighbours: Gd has 8 O (4 at 2.36 and 4 at 2.46 Å). Ga1 has 6 O at 2.00 Å [GaO₆ octahedron, angles 85 to 95°]. Ga2 has 4 O at 1.86 Å [GaO₄ tetrahedron, angles 99 to 115°]. O has 2 Ga at 1.86 and 2.00 Å (127° apart) and 2 Gd at 2.36 and 2.46 Å. The shortest Gd–Ga distance is 3.09 Å, Ga–Ga 3.46 Å and Gd–Gd 3.79 Å.", "Elemental O couldn't be calculated in AM05, so there is no formation energy.", "Magnetism: antiferromagnetic, with no net moment. Spins are opposed in half of the Gd–Gd pairs at 3.79 Å. The spins form alternating (111) layers, 1.8 Å apart. The moments within atomic spheres, whose radii are about 0.4 of each atom's shortest bond and so grow with it, are Gd ±6.82 μB. A doubled cell would be over our limit of 80 atoms, so spins that are one cell apart were parallel in every start.", "This is the lowest state found from four collinear starts. On the structure relaxed from parallel spins, rougher runs with fewer k-points give the states these energies in meV per Gd, by the share of Gd–Gd pairs that are opposed: this order (half at 3.79 Å, half at 5.79 Å and none at 6.19 Å), −0.8; half at 3.79 Å, half at 5.79 Å and all at 6.19 Å, −0.8; none at 3.79 Å, all at 5.79 Å and all at 6.19 Å, −0.1; parallel, 0. With the full k-points, and relaxed only where that promised a gain, this state lies 0.8 meV per Gd below parallel spins. This order promised next to none, so its structure is the one to which the parallel start relaxed.", "Band gap (AM05): 3.33 eV, direct, at Γ."]}, "run_times": {"this_calculation": ["The learned potential PET-OMat, first guess at the structure, which DFT may not use (80 atoms): 6 s on 4 vCPUs (AMD EPYC).", "VASP, AM05 single point, 7 runs (80 atoms, spin-polarised): from 9.4 min (2×2×2 k-mesh, light settings) to 52 min (3×3×3 k-mesh) on 32 vCPUs, summing to 2.3 h.", "The learned potential PET-OMat, finite-difference Hessian to precondition DFT's relaxation (80 atoms): 6 s on 4 vCPUs (AMD EPYC).", "VASP, AM05 relaxation (80 atoms, 2×2×2 k-mesh, spin-polarised, 3 steps): 37 min on 32 vCPUs (Intel Xeon).", "VASP, AM05 single point with band energies (80 atoms, 3×3×3 k-mesh, bands at 16 k-points, spin-polarised): 67 min on 32 vCPUs (Intel Xeon).", "Together these used 129 vCPU-hours."]}}